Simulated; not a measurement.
{"formula": "Cs3Bi", "space_group": "Fm-3m", "property": "Seebeck coefficient against doping and temperature", "of": {"carriers": "holes"}, "method": {"name": "Boltzmann equation at a constant relaxation time, on HSE06's bands with spin–orbit coupling, as our own script fitted them to its levels and r²SCAN's", "program": "The DFT code and BoltzTraP2 26.3.1", "known_error": "In our tests on 16 doped crystals with gaps under 1 eV in r²SCAN, it missed 66 measured coefficients by 20 μV/K in the median, and nine in ten by under 70."}, "notes": ["BoltzTraP2 interpolated the bands from 49 k-points that symmetry leaves distinct, and misses further points near the edges by about 1 meV.", "The undoped values hang on the gap, and the coefficient above all on the assumption that electrons and holes have the same relaxation time. At 300 K they hold only for a perfect crystal, since a real one's defects can outnumber so few carriers. At 300 K the coefficient can be tens of μV/K off, since the sums count no state over 18 kT from the Fermi level.", "Each mass is that of one parabolic band with as many holes and the same conductivity or Seebeck coefficient. Those are of the holes alone, and count the undoped crystal's own among them.", "While one sign of carrier conducts, the coefficient depends on how the relaxation time changes with energy, and not on its length. The second set of values has scattering in proportion to the density of states, which in doped crystals missed measurements by more, nearly always falling short, and sometimes had the wrong sign.", "The highest power factor is sought among the dopings of 10¹⁷ to 10²¹ per cm³ that give the coefficient the carriers' own sign, and leave the Fermi level within 0.5 eV of the gap.", "Doping only moves the Fermi level in the static crystal's bands, which is crude at 10²¹ per cm³. Phonon drag and polarons are left out, and whether the crystal can be so doped or so heated isn't calculated.", "The remaining notes are on the crystal's structure and ground state.", "Without spin–orbit coupling, the gap in r²SCAN+rVV10 of a compound of Pb, Bi or Po can be far wider than the real one, as it is in PbTe and Bi₂Te₃.", "With spin–orbit coupling a gap in r²SCAN+rVV10 is usually too narrow, so it needn't be nearer the real one than the gap without."], "caution": "Some of these results are doubtful; see the notes after them.", "structure": {"cell": {"a": 9.218}, "sites": [["Cs", "4a", 0, 0, 0], ["Cs", "8c", 0.25, 0.25, 0.25], ["Bi", "4b", 0.5, 0.5, 0.5]], "relaxed_in": "r²SCAN+rVV10", "starting_structure": "a calculated one from the Materials Project"}, "values": {"net_doping_per_cm3": [1e+18, 1e+19, 1e+20, 1e+21], "seebeck_coefficient_microvolt_per_K": {"300 K": [539, 343, 162, 49], "600 K": [523, 438, 247, 88], "900 K": [-140, 363, 295, 116]}, "seebeck_coefficient_with_scattering_by_density_of_states_microvolt_per_K": {"300 K": [478, 283, 109, 9], "600 K": [-340, 333, 182, 28], "900 K": [-310, -308, 184, 55]}, "conductivity_over_relaxation_time_1e18_per_ohm_m_s": {"300 K": [0.042, 0.42, 4.0, 28], "600 K": [0.039, 0.34, 3.3, 24], "900 K": [0.24, 0.32, 2.6, 20]}, "undoped_seebeck_coefficient_microvolt_per_K": {"300 K": -549, "600 K": -284, "900 K": -210}, "undoped_seebeck_coefficient_with_scattering_by_density_of_states_microvolt_per_K": {"300 K": -882, "600 K": -435, "900 K": -288}, "undoped_conductivity_over_relaxation_time_1e18_per_ohm_m_s": {"300 K": 5.9e-05, "600 K": 0.029, "900 K": 0.29}, "undoped_carriers_of_each_sign_per_cm3": {"300 K": 250000000000000.0, "600 K": 1.4e+17, "900 K": 1.6e+18}, "fermi_level_below_the_valence_band_top_eV": {"300 K": [-0.1, -0.04, 0.04, 0.2], "600 K": [-0.26, -0.14, -0.01, 0.18], "900 K": [-0.39, -0.27, -0.08, 0.14]}, "conductivity_mass_in_electron_masses": {"300 K": [0.67, 0.67, 0.71, 1.0], "600 K": [0.81, 0.82, 0.85, 1.2], "900 K": [1.0, 1.0, 1.1, 1.4]}, "seebeck_mass_in_electron_masses": {"300 K": [1.4, 1.4, 1.5, 1.6], "600 K": [1.5, 1.5, 1.5, 1.6], "900 K": [1.5, 1.5, 1.5, 1.4]}, "highest_power_factor_over_relaxation_time_1e10_W_per_m_K2_s": {"300 K": 10, "600 K": 25, "900 K": 32}, "doping_at_that_power_factor_per_cm3": {"300 K": 1e+20, "600 K": 3e+20, "900 K": 4e+20}, "seebeck_coefficient_at_that_power_factor_microvolt_per_K": {"300 K": 138, "600 K": 155, "900 K": 176}, "gap_of_these_bands_eV": 0.54}, "ground_state": {"method": "r²SCAN+rVV10", "program": "dft", "energy_above_hull_meV_per_atom": 0, "magnetic_order": "none"}, "notes_on_the_results": {"notes": ["The bands are r²SCAN's, corrected by a fit to HSE06's own levels at 44 k-points. Near the edges the fit misses a point that is left out of it by about 6 meV, on average.", "The bands have a gap of 0.54 eV, against a gap of 0.60 eV in r²SCAN with spin–orbit coupling.", "Within 0.3 eV of their top, the valence bands have maxima at X (3 valleys). Valleys with a barrier of under 15 meV between them count as one.", "The undoped crystal's own electrons and holes change the coefficient by 10 μV/K or more up to 10¹⁸ per cm³ at 600 K and up to 10¹⁹ at 900 K, and the second set's often at heavier doping and lower temperature too. Those values, of which some even have their sign reversed, hang on the gap, and on giving electrons and holes the same relaxation time.", "The remaining notes are on the crystal's structure and ground state.", "Learned potentials relaxed some other structures of this formula and put them higher, and DFT didn't calculate them, so one may still be lower."]}, "run_times": {"this_property": ["r²SCAN single point, 2 runs (4 atoms): 3 s (6×6×6 k-mesh) and 9 s (4×4×4 k-mesh) on 4 vCPUs.", "r²SCAN single point with band energies, 2 runs (4 atoms, 5×5×5 k-mesh): 4 s (bands at 5 k-points) and 5 s (bands at 29 k-points) on 4 vCPUs (Intel Xeon 6975P-C).", "r²SCAN+SOC single point with band energies, 4 runs (4 atoms, 5×5×5 k-mesh): from 7 s (bands at 2 k-points) to 13 s (bands at 17 k-points) on 4 vCPUs, summing to 35 s.", "r²SCAN+SOC single point with band energies (4 atoms, 5×5×5 k-mesh, bands at 60 k-points): 19 s on 16 vCPUs (Intel Xeon).", "Gaussian-process model of a hybrid's correction to the bands, 3 runs: 1 to 3 s each on 4 vCPUs (Intel Xeon), summing to 5 s.", "HSE06+SOC single point with band energies, 2 runs (4 atoms, 4×4×4 k-mesh, light settings): 66 s (bands at 16 k-points) and 2.3 min (bands at 20 k-points) on 16 vCPUs.", "BoltzTraP2, band interpolation and Boltzmann transport (4 atoms, 5 bands, 49 irreducible k-points): 7 s on 4 vCPUs (Intel Xeon).", "BoltzTraP2, band interpolation and search for valleys (4 atoms, 5 bands, 49 irreducible k-points): 9 s on 4 vCPUs (Intel Xeon).", "Together these used 65 vCPU-minutes."]}}